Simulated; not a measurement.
{"formula": "ZnO", "space_group": "P6_3mc", "property": "the electronic permittivity and Born charges in a chosen functional, on the same structure", "method": {"name": "the electrons' response, starting from the crystal as relaxed in r²SCAN", "program": "our DFT code", "settings": {"functional": "r2scan"}, "run_in": "r²SCAN", "as_run": ["Our DFT code calculated the response to a field by perturbation theory in r²SCAN, on the structure from r²SCAN."], "by_quantity": ["birefringence: r²SCAN, on the structure from r²SCAN, of the electrons alone, at long wavelengths; in size", "electronic permittivity: r²SCAN, on the structure from r²SCAN", "refractive index: r²SCAN, on the structure from r²SCAN, of the electrons alone, at long wavelengths"], "in_general": "Perturbation theory in the chosen functional, with no U, gives the electrons' response to a uniform field, with local fields and exchange and correlation. The structure and magnetic order stay the ground state's, so a difference between functionals is the electrons' alone. Against about 20 crystals' measurements, the mean permittivity in PBEsol was typically 10% high, in r²SCAN 4% high and in HSE06 2% off, more at narrow gaps. Our DFT code, or in a repeat VASP, gives the permittivity and the Born charges, and our own scripts impose the crystal's symmetry and the charges' sum rule, and take square roots for the indices."}, "notes": ["Our DFT code calculated the response to a field by perturbation theory in r²SCAN, on the structure from r²SCAN."], "values": {"electronic_permittivity_in_r²SCAN": 4.37, "refractive_index_in_r²SCAN": 2.091, "birefringence_in_r²SCAN": 0.014}, "structure": {"cell": {"a": 3.236, "c": 5.21}, "sites": [["Zn", "2b", "1/3", "2/3", 0], ["O", "2b", "1/3", "2/3", 0.3798]], "relaxed_in": "r²SCAN", "starting_structure": "a measured one from the Crystallography Open Database"}, "notes_on_the_results": {"notes": ["Electronic permittivity ε∞, with the ions held: 4.35 in the plane of a and b and 4.41 along c, with a mean of 4.37. Well below the gap and above the vibrations, the mean gives a refractive index of 2.091, and the birefringence is 0.014, with the higher index for a field along c.", "Born charges in e, as means over directions: Zn +2.11, O −2.11."]}, "run_times": {"this_calculation": ["Our DFT code, r²SCAN single point (4 atoms, 600 k-points): 3 s on 4 vCPUs (Intel Xeon).", "Our DFT code, r²SCAN DFPT permittivity and Born charges with their ground state (4 atoms, 600 k-points, 1,568-point k-mesh for the field's response in a reduced basis): 1.7 min on 4 vCPUs (Intel Xeon).", "Together these used 7.0 vCPU-minutes."]}}